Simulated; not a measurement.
{"formula": "Ag3HS2", "space_group": "R-3m", "property": "refractive index and optical absorption", "method": {"name": "r²SCAN by independent particles, moved to HSE06's gap, without excitons, local fields, phonons or spin–orbit coupling", "program": "dft", "known_error": "In our tests on 54 crystals with direct gaps over 1.2 eV, it missed the refractive index measured below the gap by 3% on average, while Abbe numbers were about a quarter too high, and absorption near the edge was often only half the measured."}, "notes": ["The onsets share the error of HSE06's gap. In our tests on 80 compounds of Cu or Ag, HSE06 missed the measured gap by 0.35 eV on average, and was usually too narrow.", "The remaining notes are on the crystal's structure and ground state.", "r²SCAN puts Cu's and Ag's filled d levels too high, so such a compound's gap is typically 0.6 to 1.1 eV too narrow, and can close."], "values": {"refractive_index_at_long_wavelengths": 2.48, "electronic_permittivity": 6.16, "refractive_index_at_589_nm": 2.67, "refractive_index_at_589_nm_by_polarisation": {"across c": 2.55, "along c": 2.91}, "birefringence_at_long_wavelengths": 0.254, "birefringence_at_589_nm": 0.359, "abbe_number": null, "onset_of_direct_absorption_at_1_per_μm_eV": 3.15, "onset_above_band_gap_eV": 0.65, "onset_of_direct_absorption_at_10_per_μm_eV": 3.3, "direct_absorption_at_589_nm_per_μm": 0, "efficiency_of_an_ideal_solar_cell_0.5_μm_thick_by_direct_absorption_percent": 3.4}, "structure": {"cell": {"a": 7.649, "c": 7.308}, "sites": [["Ag", "9d", 0.5, 0, 0.5], ["H", "3b", 0, 0, 0.5], ["S", "6c", 0, 0, 0.2793]], "relaxed_in": "r²SCAN", "starting_structure": "a calculated one, made by putting other elements into a structure from the Materials Project or the Crystallography Open Database and relaxing it with the learned potential PET-OMat"}, "ground_state": {"method": "r²SCAN", "program": "dft", "energy_above_hull_meV_per_atom": 31, "magnetic_order": "none"}, "notes_on_the_results": {"notes": ["Every transition is moved up by 0.72 eV, which makes the least direct gap 2.66 eV, as in HSE06. The band gap in HSE06 is 2.50 eV, and without phonons nothing is absorbed between the two.", "The transition across r²SCAN's least direct gap, at Γ, is forbidden or nearly so: its Kane energy 2|p|²/m is under 0.01 eV. The first transition at that point whose mean Kane energy is 1 eV or more lies 0.81 eV higher.", "Direct absorption that is under 1 per μm, but can still matter in a thick piece, begins at the least direct gap of 2.66 eV.", "The polarisations' onsets lie close together: their spread, from where one reaches 1 per μm to where all do, is 0.07 eV.", "Up to 10 eV, the mean ε₂, smoothed by 0.1 eV, has peaks of 9.6 at 4.5 eV and 9.9 at 5.4 eV.", "The mean index rises by 0.1785 from 656 to 486 nm, for an Abbe number of 9.4, which doesn't count, since the crystal absorbs at or near those wavelengths.", "Sunlight (AM1.5G) offers 6.2 mA/cm² above the band gap of 2.50 eV, of which a film 500 nm thick on a mirror, with no reflection at its front, absorbs 1.7 by direct transitions. With only the radiative loss of a perfect absorber with that gap, a film's efficiency would be 3.4%."]}, "run_times": {"this_property": ["HSE06 single point with band energies (6 atoms, 100 k-points, bands at 4 k-points): 13 s on 16 vCPUs (Intel Xeon).", "r²SCAN single point with independent-particle optics (6 atoms, 175 k-points, 60 bands, k·p interpolation between the k-points): 29 s on 4 vCPUs (Intel Xeon).", "r²SCAN single point with independent-particle optics (6 atoms, 175 k-points, 1 k-point for the optics, 11 empty bands): 4 s on 4 vCPUs (AMD EPYC).", "Together these used 5.7 vCPU-minutes."]}}